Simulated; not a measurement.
{"material": "amorphous In₆₅Sn₃₅ oxide", "nominal_atomic_percent": {"In": 24.3, "O": 62.62, "Sn": 13.08}, "how_its_cells_were_made": "The learned potential PET-MAD-S 1.6 cooled 6 melts of about 99 atoms (starting temperature 3600 to 4200 K) at 80 to 92 K/ps, with its pressure corrected to DFT's, to 45% of their starting temperature, and then to 300 K in a few ps. VASP, in r²SCAN+rVV10 without spin, then relaxed each glass's atoms and volume at 0 K. Springs kept the hot anions from pairing. So fast a quench leaves more disorder than a real glass has, and the composition may really crystallise or unmix.", "cells": 6, "density": {"method": "The volume that VASP's r²SCAN+rVV10 gave after the learned potential's quench.", "known_error": "It was 4% from the measured density (root mean square) in 45 oxide glasses and dense films.", "g_per_cm3": 6.73}, "thermal_conductivity": {"method": "Calculated by the harmonic theory of Allen and Feldman, in r²SCAN+rVV10 without spin, by our plane-wave PAW DFT code. That relaxed each cell's atoms again at its volume, to 0.003 eV/Å, and found its force constants by perturbation theory, at 500 eV and Γ. They were interpolated to 4×4×4 wavevectors, with the long-ranged forces of the Born charges. A mode's diffusivity sums its couplings to the others by the heat flux, and we gave that sum's delta function a Gaussian's standard deviation of 1 to 1.1 meV, which is four spacings of the lower half of the modes. The modes have Bose–Einstein statistics, and the structure is frozen at every temperature. Anharmonicity, the long free paths of sound waves, any electrons' heat and a film's interfaces are left out.", "known_error": "It usually reads low, and it failed its check on films. For about 55 bulk oxide glasses at room temperature, it gave a median 0.8 of the measured value, and 0.65 to 1.1 for eight in ten. About a quarter of those were measured as diffusivities, which we multiplied by our own heat capacities. For 19 oxide and nitride films the median was 0.8 too, but that range was 0.5 to 1.6, and it predicted the changes between one laboratory's films no better than assuming none. In–Zn and In–Ga–Zn oxides read 0.45 to 0.75, and no oxide of Hf or Zr could be checked. Other temperatures are nearly unchecked, and the cold values can be much lower still, as Si₃N₄'s was at 100 K.", "numerical_tests": "In tests on three to fourteen oxide cells each, other k-points, a higher cutoff or HSE06 moved the value at 300 K by under 2%. Twice the atoms moved Al₂O₃'s by 2%, and SiO₂'s by −1 ± 8%. VASP's force constants, with our own sum, agreed within 3% in two cells.", "cautions": ["Some of these results are doubtful; see the notes after them."], "at_300_k_w_per_m_k": 0.778, "its_standard_error_over_the_cells": 0.006, "by_cell_at_300_k_w_per_m_k": {"1": 0.782, "2": 0.757, "3": 0.77, "4": 0.774, "5": 0.782, "6": 0.799}, "thermal_diffusivity_at_300_k_mm2_per_s": 0.318, "by_temperature_w_per_m_k": {"100 K": 0.434, "150 K": 0.57, "200 K": 0.666, "250 K": 0.732, "300 K": 0.778, "400 K": 0.833, "500 K": 0.863, "600 K": 0.881}, "notes_on_the_results": {"cautions": ["In cells 1 and 4, the Bragg reflections are near or over our limit for a glass, so there may be some crystalline order."]}}, "minimum_thermal_conductivity": {"method": "Cahill and Pohl's formula, for comparison, with the speeds of sound from Voigt's averages of VASP's r²SCAN+rVV10 elastic constants. For those a learned potential proposed how the ions follow a strain.", "known_error": "For about 75 oxides and nitrides, the value at 300 K was a median 1.0 times the measured one, and 0.7 to 1.6 for eight in ten. Such cells' Young's moduli average about a fifth under the measured ones, so the speeds are probably a tenth low.", "longitudinal_and_transverse_speeds_km_per_s": [4.96, 2.49], "at_300_k_w_per_m_k": 0.89, "at_high_temperature_w_per_m_k": 0.99}, "thermodynamics": {"method": "Our harmonic sums over the same r²SCAN+rVV10 modes of our DFT code, at constant volume.", "known_error": "They weren't checked against measurements. They leave out anharmonicity, expansion, the glass transition and the configurational entropy.", "heat_capacity_j_per_g_k": {"100 K": 0.161, "150 K": 0.235, "200 K": 0.292, "250 K": 0.333, "300 K": 0.364, "400 K": 0.401, "500 K": 0.422, "600 K": 0.435}, "vibrational_entropy_at_300_k_j_per_k_and_mole_of_atoms": 21.5, "zero_point_energy_mev_per_atom": 63.4}, "vibrations": {"method": "Our sums over the same harmonic r²SCAN+rVV10 modes and Allen–Feldman diffusivities of our DFT code, with the cells pooled. A participation ratio is 1 where all atoms share a mode's energy equally.", "known_error": "They weren't checked against measurements. In four cells of various glasses, VASP's wavenumbers agreed within about 5 cm⁻¹ (root mean square). So small a cell describes the lowest band poorly, and overstates a localised mode's participation ratio.", "columns": ["per cent of the modes", "their mean diffusivity in mm²/s", "per cent of the conductivity at 300 K", "their mean participation ratio at Γ", "per cent of the infrared intensity at Γ, by the Born charges of every cell"], "by_wavenumber_per_cm": {"0 to 50": [1.9, 0.812, 6.4, 0.18, 0.3], "50 to 100": [9.1, 0.471, 17.1, 0.27, 1.4], "100 to 150": [11.4, 0.422, 18.8, 0.31, 2.3], "150 to 200": [10.0, 0.382, 14.6, 0.37, 4.4], "200 to 250": [8.8, 0.284, 9.2, 0.37, 6.5], "250 to 300": [7.2, 0.205, 5.2, 0.35, 7.7], "300 to 350": [6.6, 0.206, 4.5, 0.29, 9.9], "350 to 400": [6.0, 0.222, 4.1, 0.26, 12.0], "400 to 450": [6.5, 0.257, 4.8, 0.26, 15.5], "450 to 500": [6.4, 0.261, 4.5, 0.27, 13.0], "500 to 550": [6.4, 0.268, 4.2, 0.27, 9.4], "550 to 600": [6.2, 0.235, 3.2, 0.24, 6.5], "600 to 650": [5.6, 0.19, 2.2, 0.21, 5.0], "650 to 700": [4.5, 0.126, 1.0, 0.14, 3.3], "700 to 750": [2.8, 0.061, 0.3, 0.06, 2.4], "750 to 800": [0.5, 0.018, 0.0, 0.03, 0.2], "800 to 850": [0.2, 0.009, 0.0, 0.02, 0.2]}}, "dielectric_response": {"method": "Perturbation theory in r²SCAN+rVV10 by our DFT code, on a shifted 2×2×2 mesh, with the ions' part from the harmonic modes at Γ. One soft mode can dominate that part in a cell, so these are medians over every cell.", "known_error": "These weren't themselves checked against measurements. In 356 oxide cells both constants were a median 2% above those of a method in VASP, whose static constant erred by about 25% against measured oxides. That one was 1.6 to 1.8 times too high for five of nine films with much La or Zr, and only 0.4 to 0.6 of the four highest measured constants, those of Nb₂O₅, SrTa₂O₆, LaLuO₃ and a bismuth borate.", "electronic_dielectric_constant": 4.39, "static_dielectric_constant": 15.4, "mean_born_charges_e": {"In": 3.29, "O": -2.12, "Sn": 4.04}}, "run_times": ["r²SCAN+rVV10 relaxation, perturbation theory with a field and Allen–Feldman sums in our DFT code, 6 runs (99 atoms): 635 to 820 s each on 16 vCPUs (AMD EPYC)."]}